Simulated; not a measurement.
{"formula": "SrEuCu2Se2F2", "space_group": "P4mm", "property": "effective masses", "method": {"name": "r²SCAN without spin–orbit coupling or phonons, as the bare bands' conductivity masses, averaged over each edge's carriers at 300 K", "program": "The DFT code and BoltzTraP2 26.3.1", "known_error": "We have no test on magnets or on bands as narrow as its holes', whose masses depend strongly on the functional, and whose real carriers often hop as small polarons."}, "notes": ["A carrier's mass is the harmonic mean over directions.", "The distance to the next band is the least at one k-point, among the states within 0.1 eV of the edge.", "A density-of-states mass is that of one band with both spins which would hold as many carriers.", "Spin–orbit coupling on its heavy atoms can change the masses markedly.", "The moments are held in their order, which a real crystal may have lost at 300 K. Another order, even of nearly the same energy, can halve or double a heavy mass.", "Values are capped at 50 mₑ. A heavier mass is only rough, and the interpolation's noise can make it far too light.", "r²SCAN puts europium's filled 4f states too high, so the holes here may be theirs where a real crystal's aren't.", "The remaining notes are on the crystal's structure and ground state.", "r²SCAN can make the volume of a compound of divalent Eu 5% too small.", "r²SCAN puts europium's filled 4f states too high, so the real gap may be much wider than r²SCAN's.", "r²SCAN can choose the wrong magnetic order, or give one to a crystal that really has none."], "caution": "Some of these results are doubtful; see the notes after them.", "values": {"electron_mass_mₑ": 0.29, "electron_masses_by_direction_mₑ": {"in the ab plane": 0.25, "along c": 0.39}, "electron_density_of_states_mass_mₑ": 0.18, "effective_density_of_conduction_states_at_300_K_per_cm3": 1.9e+18, "conduction_bottom_at": "Γ", "distance_to_the_next_conduction_band_of_its_spin_eV": 0.6, "distance_to_the_conduction_bottom_of_the_other_spin_eV": 0.18, "hole_mass_mₑ": "over 50", "hole_masses_by_direction_mₑ": {"in the ab plane": "over 50", "along c": "over 50"}, "hole_density_of_states_mass_mₑ": 29, "effective_density_of_valence_states_at_300_K_per_cm3": 3.9e+21, "valence_top_at": "A", "distance_to_the_next_valence_band_of_its_spin_eV": 0.0, "distance_to_the_valence_top_of_the_other_spin_eV": 1.31}, "structure": {"cell": {"a": 4.034, "c": 8.814}, "sites": [["Sr", "1a", 0, 0, 0], ["Eu", "1b", 0.5, 0.5, 0.327], ["Cu", "2c", 0.5, 0, 0.6571], ["Se", "1a", 0, 0, 0.4879], ["Se", "1b", 0.5, 0.5, 0.8276], ["F", "2c", 0.5, 0, 0.1618]], "relaxed_in": "r²SCAN", "starting_structure": "a calculated one from the Open Quantum Materials Database"}, "ground_state": {"method": "r²SCAN", "program": "dft", "energy_above_hull_meV_per_atom": 21, "magnetic_order": "ferromagnetic", "kind_of_order_is_decided_in_this_method": false}, "notes_on_the_results": {"notes": ["Holes, whose edge lies at A: 50 mₑ in the ab plane and 840 along c, with a harmonic mean of 73. Their density-of-states mass, that of one band with both spins which would hold as many carriers as all their valleys do, is 29.1 mₑ. At the edge's own wavevector, the next band of its spin lies 0.11 eV lower. Among the states within 0.1 eV of the edge, that vertical distance falls to zero. The other spin's edge lies about 1.31 eV lower.", "HSE06 puts the valence top at Z, so the holes' masses may differ from these.", "The gap of these bands, 0.38 eV, is well under HSE06's, 2.16, so a light band's mass is probably too light.", "The remaining notes are on the crystal's structure and ground state.", "The magnetic order is undecided, since the lowest states are too close to rank with confidence.", "The gap depends on the order: in r²SCAN and on the same k-points, another state, with opposed spins and no net moment, has a gap that is 0.08 eV wider."]}, "run_times": {"this_property": ["r²SCAN single point with band energies, 4 runs (8 atoms, 392 k-points, spin-polarised): from 35 s (bands at 1 k-point) to 61 s (bands at 50 k-points) on 4 vCPUs (Intel Xeon), summing to 3.3 min.", "r²SCAN single point with band energies, 3 runs (8 atoms, 392 k-points, spin-polarised): from 13 s to 73 s (both of those: bands at 320 k-points) on 16 vCPUs, summing to 1.9 min.", "BoltzTraP2, band interpolation and Boltzmann transport (8 atoms, 9 bands, 191 irreducible k-points): 12 s on 4 vCPUs (AMD EPYC).", "Together these used 44 vCPU-minutes."]}}